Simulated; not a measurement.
{"material": "amorphous Ge₀.₈Ga₀.₂O₁.₉ on GaN", "family": "amorphous insulators on GaN and silicon carbide", "design": {"channel": "GaN", "host": "Ge", "guest": "Ga", "share": 0.2, "nitrogen": 0}, "what": "one periodic stack of amorphous Ge₀.₈Ga₀.₂O₁.₉ and GaN(0001), with two interfaces", "formula": "Ga128Ge32H18N120O85", "method": "Quenched from the melt with the learned potential PET-MAD, and partly relaxed in r²SCAN with the channel's inner planes held. The barriers use this stack's line-up, HSE06 edges for the channel, and dielectric-dependent PBE0 edges for the vibrating glass. The channel is two mirrored halves, whose backs are capped with hydrogen and face each other across a gap.", "check_against_measurements": {"summary": "Barriers for holes were compared with 18 photoemission values from three groups, mostly of simple oxides on GaN. A change of insulator within one group's values was 0.63 eV off, against 1.03 eV for predicting no change, but among the metal oxides alone it was hardly better than predicting no change. Barriers for electrons failed the same check (1.6 eV off, no better than no change), and oxynitrides, the interface's own dipole and the other properties are unchecked.", "properties": {"barrier for holes": {"bar": "missed, with an error in a change of 0.63 eV, where 0.5 was allowed and predicting no change gives 1.03", "least_change_taken_as_resolved": "0.65 eV"}}, "failed": {"barrier for electrons": "an error in a change of 1.63 eV, against a bar of 0.50 and 1.60 for predicting no change"}}, "known_limit": "Against 12 measured cases on GaN and SiC, ten of this method's conduction edges were within about 0.8 eV, as often high as low. MgO's was about 3 eV too low, and that of an oxide of Al and Ti 1.5 eV too high. So a change in the barrier for electrons between insulators was no better than predicting none.", "caveats": ["By our own rule, a cell is partly crystallised if its cations' strongest Bragg peak is over half a perfect crystal's. Glassy ones have 0.15 to 0.4 of it, and some lie between.", "The hybrid's gaps of these glasses can miss those of real films by about 2 eV either way. Silica's is 9.9 eV against a measured 8.9 (Afanas'ev and Stesmans, 2000), and MgO's barriers on GaN are 2.3 eV for holes and 0.1 for electrons, against a measured 1.2 and 2.8 (Supardan and colleagues, 2019)."], "quench_ps": 13.8, "partly_crystallised": false, "strongest_bragg_peak_of_the_cations": 0.217, "barriers_ev": {"electrons": 1.02, "holes": 2.304}, "r2scan_gap_at_one_k_point_ev": 1.653, "largest_force_left_ev_angstrom": 0.095, "structure_from_learned_potential": {"lattice_angstrom": [[9.567, 5.524, 0.0], [-9.567, 5.524, 0.0], [0.0, 0.0, 47.879]], "sites_fractional": [["Ga", 0.9997, 0.506, 0.5839], ["Ga", 0.1742, 0.8381, 0.5877], ["Ga", 0.0113, 0.0133, 0.5893], ["Ga", 0.1658, 0.3331, 0.5808], ["Ga", 0.3363, 0.6724, 0.583], ["Ga", 0.3403, 0.1686, 0.5861], ["Ga", 0.5012, 0.505, 0.5885], ["Ga", 0.6743, 0.8356, 0.5866], ["Ga", 0.5028, 0.005, 0.5814], ["Ga", 0.6752, 0.34, 0.5855], ["Ga", 0.8322, 0.6676, 0.5861], ["Ga", 0.825, 0.1609, 0.5885], ["N", 0.1691, 0.6719, 0.5712], ["N", 0.3342, 0.0024, 0.5711], ["N", 0.1751, 0.1722, 0.5717], ["N", 0.3329, 0.5016, 0.5726], ["N", 0.5069, 0.8364, 0.572], ["N", 0.5058, 0.34, 0.5744], ["N", 0.6638, 0.6662, 0.5722], ["N", 0.8422, 0.0043, 0.5735], ["N", 0.6702, 0.1709, 0.5712], ["N", 0.8362, 0.5063, 0.571], ["N", 0.0051, 0.8404, 0.5758], ["N", 0.9962, 0.3314, 0.5746], ["Ga", 0.1668, 0.6683, 0.5312], ["Ga", 0.3324, 0.9998, 0.5312], ["Ga", 0.1672, 0.1654, 0.5312], ["Ga", 0.3349, 0.5008, 0.5313], ["Ga", 0.5021, 0.8337, 0.5313], ["Ga", 0.5011, 0.3347, 0.5327], ["Ga", 0.6661, 0.6665, 0.5321], ["Ga", 0.835, 0.0005, 0.5328], ["Ga", 0.6681, 0.1679, 0.5312], ["Ga", 0.8331, 0.5011, 0.5312], ["Ga", 0.0009, 0.8347, 0.5334], ["Ga", 0.9976, 0.3323, 0.5319], ["N", 0.0, 0.5, 0.5184], ["N", 0.1667, 0.8333, 0.5184], ["N", 0.0, 0.0, 0.5184], ["N", 0.1667, 0.3333, 0.5184], ["N", 0.3333, 0.6667, 0.5184], ["N", 0.3333, 0.1667, 0.5184], ["N", 0.5, 0.5, 0.5184], ["N", 0.6667, 0.8333, 0.5184], ["N", 0.5, 0.0, 0.5184], ["N", 0.6667, 0.3333, 0.5184], ["N", 0.8333, 0.6667, 0.5184], ["N", 0.8333, 0.1667, 0.5184], ["Ga", 0.0, 0.5, 0.4775], ["Ga", 0.1667, 0.8333, 0.4775], ["Ga", 0.0, 0.0, 0.4775], ["Ga", 0.1667, 0.3333, 0.4775], ["Ga", 0.3333, 0.6667, 0.4775], ["Ga", 0.3333, 0.1667, 0.4775], ["Ga", 0.5, 0.5, 0.4775], ["Ga", 0.6667, 0.8333, 0.4775], ["Ga", 0.5, 0.0, 0.4775], ["Ga", 0.6667, 0.3333, 0.4775], ["Ga", 0.8333, 0.6667, 0.4775], ["Ga", 0.8333, 0.1667, 0.4775], ["N", 0.1667, 0.6667, 0.4641], ["N", 0.3333, 1.0, 0.4641], ["N", 0.1667, 0.1667, 0.4641], ["N", 0.3333, 0.5, 0.4641], ["N", 0.5, 0.8333, 0.4641], ["N", 0.5, 0.3333, 0.4641], ["N", 0.6667, 0.6667, 0.4641], ["N", 0.8333, 1.0, 0.4641], ["N", 0.6667, 0.1667, 0.4641], ["N", 0.8333, 0.5, 0.4641], ["N", 0.0, 0.8333, 0.4641], ["N", 1.0, 0.3333, 0.4641], ["Ga", 0.1667, 0.6667, 0.4233], ["Ga", 0.3333, 1.0, 0.4233], ["Ga", 0.1667, 0.1667, 0.4233], ["Ga", 0.3333, 0.5, 0.4233], ["Ga", 0.5, 0.8333, 0.4233], ["Ga", 0.5, 0.3333, 0.4233], ["Ga", 0.6667, 0.6667, 0.4233], ["Ga", 0.8333, 1.0, 0.4233], ["Ga", 0.6667, 0.1667, 0.4233], ["Ga", 0.8333, 0.5, 0.4233], ["Ga", 0.0, 0.8333, 0.4233], ["Ga", 1.0, 0.3333, 0.4233], ["N", 0.0, 0.5, 0.4099], ["N", 0.1667, 0.8333, 0.4099], ["N", 0.0, 0.0, 0.4099], ["N", 0.1667, 0.3333, 0.4099], ["N", 0.3333, 0.6667, 0.4099], ["N", 0.3333, 0.1667, 0.4099], ["N", 0.5, 0.5, 0.4099], ["N", 0.6667, 0.8333, 0.4099], ["N", 0.5, 0.0, 0.4099], ["N", 0.6667, 0.3333, 0.4099], ["N", 0.8333, 0.6667, 0.4099], ["N", 0.8333, 0.1667, 0.4099], ["Ga", 0.0, 0.5, 0.369], ["Ga", 0.1667, 0.8333, 0.369], ["Ga", 0.0, 0.0, 0.369], ["Ga", 0.1667, 0.3333, 0.369], ["Ga", 0.3333, 0.6667, 0.369], ["Ga", 0.3333, 0.1667, 0.369], ["Ga", 0.5, 0.5, 0.369], ["Ga", 0.6667, 0.8333, 0.369], ["Ga", 0.5, 0.0, 0.369], ["Ga", 0.6667, 0.3333, 0.369], ["Ga", 0.8333, 0.6667, 0.369], ["Ga", 0.8333, 0.1667, 0.369], ["N", 0.1667, 0.6667, 0.3557], ["N", 0.3333, 1.0, 0.3557], ["N", 0.1667, 0.1667, 0.3557], ["N", 0.3333, 0.5, 0.3557], ["N", 0.5, 0.8333, 0.3557], ["N", 0.5, 0.3333, 0.3557], ["N", 0.6667, 0.6667, 0.3557], ["N", 0.8333, 1.0, 0.3557], ["N", 0.6667, 0.1667, 0.3557], ["N", 0.8333, 0.5, 0.3557], ["N", 0.0, 0.8333, 0.3557], ["N", 1.0, 0.3333, 0.3557], ["H", 0.3333, 1.0, 0.3344], ["H", 0.1667, 0.1667, 0.3344], ["H", 0.3333, 0.5, 0.3344], ["H", 0.5, 0.8333, 0.3344], ["H", 0.6667, 0.6667, 0.3344], ["H", 0.6667, 0.1667, 0.3344], ["H", 0.8333, 0.5, 0.3344], ["H", 0.0, 0.8333, 0.3344], ["H", 1.0, 0.3333, 0.3344], ["Ga", 0.9977, 0.5007, 0.0017], ["Ga", 0.1643, 0.8345, 0.0014], ["Ga", 0.0004, 0.0014, 0.0005], ["Ga", 0.1695, 0.3347, 0.9981], ["Ga", 0.3274, 0.6665, 0.9982], ["Ga", 0.3304, 0.1624, 0.9992], ["Ga", 0.4997, 0.4992, 0.0008], ["Ga", 0.6617, 0.8322, 0.999], ["Ga", 0.4989, 0.9963, 0.999], ["Ga", 0.6648, 0.3247, 0.0012], ["Ga", 0.8335, 0.6721, 0.001], ["Ga", 0.8315, 0.1685, 0.9985], ["N", 0.1629, 0.6665, 0.0141], ["N", 0.3335, 0.9979, 0.0134], ["N", 0.1686, 0.17, 0.0134], ["N", 0.3338, 0.5023, 0.0128], ["N", 0.4962, 0.8289, 0.0129], ["N", 0.5001, 0.3319, 0.0129], ["N", 0.6641, 0.6676, 0.0131], ["N", 0.8294, 0.9976, 0.0123], ["N", 0.6638, 0.1582, 0.0148], ["N", 0.829, 0.501, 0.0131], ["N", 0.9986, 0.8335, 0.0149], ["N", 0.0015, 0.3346, 0.0127], ["Ga", 0.1669, 0.6669, 0.0544], ["Ga", 0.334, 1.0, 0.054], ["Ga", 0.1674, 0.1676, 0.0538], ["Ga", 0.3329, 0.5006, 0.0536], ["Ga", 0.4994, 0.8326, 0.0536], ["Ga", 0.4999, 0.3329, 0.0539], ["Ga", 0.6663, 0.6673, 0.0541], ["Ga", 0.8325, 0.9995, 0.0534], ["Ga", 0.6664, 0.1647, 0.0546], ["Ga", 0.8328, 0.5004, 0.0542], ["Ga", 0.0001, 0.8335, 0.0548], ["Ga", 0.0005, 0.3329, 0.0537], ["N", 0.0, 0.5, 0.0676], ["N", 0.1667, 0.8333, 0.0676], ["N", 0.0, 0.0, 0.0676], ["N", 0.1667, 0.3333, 0.0676], ["N", 0.3333, 0.6667, 0.0676], ["N", 0.3333, 0.1667, 0.0676], ["N", 0.5, 0.5, 0.0676], ["N", 0.6667, 0.8333, 0.0676], ["N", 0.5, 0.0, 0.0676], ["N", 0.6667, 0.3333, 0.0676], ["N", 0.8333, 0.6667, 0.0676], ["N", 0.8333, 0.1667, 0.0676], ["Ga", 0.0, 0.5, 0.1085], ["Ga", 0.1667, 0.8333, 0.1085], ["Ga", 0.0, 0.0, 0.1085], ["Ga", 0.1667, 0.3333, 0.1085], ["Ga", 0.3333, 0.6667, 0.1085], ["Ga", 0.3333, 0.1667, 0.1085], ["Ga", 0.5, 0.5, 0.1085], ["Ga", 0.6667, 0.8333, 0.1085], ["Ga", 0.5, 0.0, 0.1085], ["Ga", 0.6667, 0.3333, 0.1085], ["Ga", 0.8333, 0.6667, 0.1085], ["Ga", 0.8333, 0.1667, 0.1085], ["N", 0.1667, 0.6667, 0.1219], ["N", 0.3333, 1.0, 0.1219], ["N", 0.1667, 0.1667, 0.1219], ["N", 0.3333, 0.5, 0.1219], ["N", 0.5, 0.8333, 0.1219], ["N", 0.5, 0.3333, 0.1219], ["N", 0.6667, 0.6667, 0.1219], ["N", 0.8333, 1.0, 0.1219], ["N", 0.6667, 0.1667, 0.1219], ["N", 0.8333, 0.5, 0.1219], ["N", 0.0, 0.8333, 0.1219], ["N", 1.0, 0.3333, 0.1219], ["Ga", 0.1667, 0.6667, 0.1627], ["Ga", 0.3333, 1.0, 0.1627], ["Ga", 0.1667, 0.1667, 0.1627], ["Ga", 0.3333, 0.5, 0.1627], ["Ga", 0.5, 0.8333, 0.1627], ["Ga", 0.5, 0.3333, 0.1627], ["Ga", 0.6667, 0.6667, 0.1627], ["Ga", 0.8333, 1.0, 0.1627], ["Ga", 0.6667, 0.1667, 0.1627], ["Ga", 0.8333, 0.5, 0.1627], ["Ga", 0.0, 0.8333, 0.1627], ["Ga", 1.0, 0.3333, 0.1627], ["N", 0.0, 0.5, 0.1761], ["N", 0.1667, 0.8333, 0.1761], ["N", 0.0, 0.0, 0.1761], ["N", 0.1667, 0.3333, 0.1761], ["N", 0.3333, 0.6667, 0.1761], ["N", 0.3333, 0.1667, 0.1761], ["N", 0.5, 0.5, 0.1761], ["N", 0.6667, 0.8333, 0.1761], ["N", 0.5, 0.0, 0.1761], ["N", 0.6667, 0.3333, 0.1761], ["N", 0.8333, 0.6667, 0.1761], ["N", 0.8333, 0.1667, 0.1761], ["Ga", 0.0, 0.5, 0.217], ["Ga", 0.1667, 0.8333, 0.217], ["Ga", 0.0, 0.0, 0.217], ["Ga", 0.1667, 0.3333, 0.217], ["Ga", 0.3333, 0.6667, 0.217], ["Ga", 0.3333, 0.1667, 0.217], ["Ga", 0.5, 0.5, 0.217], ["Ga", 0.6667, 0.8333, 0.217], ["Ga", 0.5, 0.0, 0.217], ["Ga", 0.6667, 0.3333, 0.217], ["Ga", 0.8333, 0.6667, 0.217], ["Ga", 0.8333, 0.1667, 0.217], ["N", 0.1667, 0.6667, 0.2303], ["N", 0.3333, 1.0, 0.2303], ["N", 0.1667, 0.1667, 0.2303], ["N", 0.3333, 0.5, 0.2303], ["N", 0.5, 0.8333, 0.2303], ["N", 0.5, 0.3333, 0.2303], ["N", 0.6667, 0.6667, 0.2303], ["N", 0.8333, 1.0, 0.2303], ["N", 0.6667, 0.1667, 0.2303], ["N", 0.8333, 0.5, 0.2303], ["N", 0.0, 0.8333, 0.2303], ["N", 1.0, 0.3333, 0.2303], ["H", 0.3333, 1.0, 0.2516], ["H", 0.1667, 0.1667, 0.2516], ["H", 0.3333, 0.5, 0.2516], ["H", 0.5, 0.8333, 0.2516], ["H", 0.6667, 0.6667, 0.2516], ["H", 0.6667, 0.1667, 0.2516], ["H", 0.8333, 0.5, 0.2516], ["H", 0.0, 0.8333, 0.2516], ["H", 1.0, 0.3333, 0.2516], ["O", 0.4979, 0.0024, 0.6201], ["O", 0.0704, 0.1002, 0.6246], ["O", 0.0719, 0.0447, 0.8656], ["O", 0.3893, 0.1647, 0.9637], ["O", 0.0897, 0.3472, 0.8136], ["Ge", 0.0491, 0.0434, 0.9013], ["O", 0.6417, 0.2801, 0.8666], ["Ge", 0.9469, 0.4202, 0.708], ["O", 0.8795, 0.9399, 0.7149], ["O", 0.5841, 0.766, 0.723], ["O", 0.1658, 0.6088, 0.9092], ["O", 0.7423, 0.4685, 0.9284], ["Ge", 0.4917, 0.1256, 0.8734], ["Ge", 0.3603, 0.4185, 0.9399], ["O", 0.5718, 0.4203, 0.8221], ["O", 0.299, 0.6722, 0.961], ["O", 0.3513, 0.7045, 0.7707], ["Ge", 0.1832, 0.8455, 0.7314], ["O", 0.9185, 0.3643, 0.7727], ["O", 0.3488, 0.1577, 0.6239], ["O", 0.6512, 0.6639, 0.6713], ["O", 0.461, 0.1009, 0.9095], ["Ge", 0.2144, 0.1371, 0.6455], ["O", 0.9032, 0.175, 0.9635], ["O", 0.3317, 0.9032, 0.8072], ["O", 0.8928, 0.5534, 0.8773], ["O", 0.048, 0.0026, 0.9647], ["O", 0.3692, 0.3008, 0.9169], ["O", 0.2379, 0.0257, 0.7351], ["O", 0.1808, 0.0173, 0.9179], ["Ge", 0.9849, 0.4303, 0.8064], ["Ge", 0.3555, 0.8478, 0.64], ["Ge", 0.5059, 0.9936, 0.82], ["O", 0.6775, 0.1768, 0.6689], ["Ga", 0.6683, 0.325, 0.8295], ["O", 0.6842, 0.7257, 0.8235], ["O", 0.7795, 0.3838, 0.7205], ["Ga", 0.0034, 0.4833, 0.8873], ["O", 0.9963, 0.7164, 0.9218], ["O", 0.5856, 0.5045, 0.719], ["Ge", 0.8312, 0.6099, 0.9045], ["O", 0.7107, 0.0385, 0.7438], ["Ge", 0.2388, 0.7499, 0.7886], ["O", 0.5181, 0.9875, 0.9612], ["Ge", 0.004, 0.8528, 0.9449], ["O", 0.0249, 0.1859, 0.9085], ["Ge", 0.6316, 0.3855, 0.7049], ["O", 0.472, 0.2261, 0.7061], ["O", 0.2719, 0.3343, 0.8589], ["Ge", 0.7227, 0.88, 0.8047], ["Ge", 0.6386, 0.0424, 0.645], ["O", 0.3204, 0.6857, 0.6216], ["Ge", 0.3526, 0.1428, 0.9288], ["O", 0.0109, 0.5455, 0.6212], ["Ge", 0.2908, 0.1497, 0.7089], ["O", 0.8966, 0.3345, 0.917], ["O", 0.1799, 0.4299, 0.6433], ["Ge", 0.7629, 0.7486, 0.6434], ["O", 0.2124, 0.2503, 0.716], ["O", 0.7204, 0.2819, 0.9678], ["O", 0.1338, 0.6001, 0.8084], ["O", 0.3261, 0.8351, 0.7181], ["Ga", 0.2784, 0.6724, 0.7014], ["O", 0.7186, 0.0338, 0.9174], ["O", 0.305, 0.2984, 0.6647], ["O", 0.9904, 0.5159, 0.962], ["Ge", 0.8319, 0.3991, 0.9443], ["Ge", 0.3414, 0.6514, 0.8997], ["O", 0.833, 0.7193, 0.963], ["Ga", 0.6672, 0.6708, 0.9422], ["O", 0.7005, 0.6539, 0.9055], ["O", 0.925, 0.862, 0.6575], ["O", 0.3641, 0.522, 0.8165], ["O", 0.9668, 0.2781, 0.7224], ["O", 0.2151, 0.8596, 0.6257], ["Ge", 0.5727, 0.9111, 0.9372], ["O", 0.742, 0.33, 0.6196], ["O", 0.684, 0.431, 0.6702], ["Ge", 0.1184, 0.2845, 0.7401], ["O", 0.8546, 0.4339, 0.8241], ["Ge", 0.2244, 0.4534, 0.8466], ["O", 0.2234, 0.7019, 0.6662], ["O", 0.2145, 0.3469, 0.9606], ["O", 0.037, 0.7774, 0.7096], ["O", 0.7657, 0.8456, 0.771], ["Ge", 0.8832, 0.1661, 0.928], ["Ga", 0.8469, 0.1968, 0.7573], ["Ge", 0.5621, 0.6311, 0.7017], ["O", 0.5214, 0.5689, 0.7762], ["O", 0.1112, 0.5504, 0.717], ["O", 0.5191, 0.5112, 0.9609], ["O", 0.8575, 0.0401, 0.8157], ["Ga", 0.1487, 0.6726, 0.9453], ["O", 0.5995, 0.1642, 0.8079], ["Ga", 0.9815, 0.8879, 0.6932], ["O", 0.1324, 0.7704, 0.7644], ["Ge", 0.2268, 0.1652, 0.8478], ["O", 0.0616, 0.4148, 0.8607], ["O", 0.9386, 0.4237, 0.6706], ["Ge", 0.7667, 0.348, 0.6548], ["Ge", 0.1473, 0.5684, 0.6408], ["O", 0.5004, 0.8926, 0.6631], ["O", 0.6339, 0.8104, 0.9575], ["O", 0.141, 0.821, 0.9626], ["Ge", 0.5583, 0.5588, 0.8124], ["O", 0.9143, 0.8984, 0.9174], ["O", 0.1824, 0.1438, 0.8126], ["Ge", 0.3576, 0.5564, 0.7795], ["O", 0.686, 0.8287, 0.6245], ["O", 0.464, 0.5171, 0.6259], ["Ga", 0.0331, 0.1591, 0.8045], ["O", 0.7904, 0.1074, 0.6254], ["O", 0.0058, 0.162, 0.7649], ["Ge", 0.7443, 0.9007, 0.7382], ["O", 0.4979, 0.9859, 0.8568], ["O", 0.3852, 0.5717, 0.6865], ["O", 0.1844, 0.0447, 0.679], ["O", 0.5694, 0.8875, 0.8065], ["O", 0.3357, 0.6185, 0.864], ["O", 0.3518, 0.1217, 0.855], ["O", 0.2422, 0.4365, 0.7555], ["Ge", 0.3493, 0.4642, 0.6534], ["O", 0.4022, 0.5556, 0.9171], ["O", 0.457, 0.8231, 0.9096], ["O", 0.7825, 0.6306, 0.6225]]}, "structure_after_r2scan": {"lattice_angstrom": [[9.567, 5.524, 0.0], [-9.567, 5.524, 0.0], [0.0, 0.0, 47.879]], "sites_fractional": [["Ga", 0.9974, 0.5035, 0.5838], ["Ga", 0.1718, 0.8361, 0.5878], ["Ga", 0.009, 0.0113, 0.589], ["Ga", 0.164, 0.3312, 0.5813], ["Ga", 0.3341, 0.6699, 0.5828], ["Ga", 0.3376, 0.1663, 0.5865], ["Ga", 0.4985, 0.5022, 0.5886], ["Ga", 0.6705, 0.8333, 0.5868], ["Ga", 0.5004, 0.0027, 0.5818], ["Ga", 0.6727, 0.3369, 0.5857], ["Ga", 0.8297, 0.6655, 0.5863], ["Ga", 0.8225, 0.1582, 0.5888], ["N", 0.1669, 0.6698, 0.5712], ["N", 0.3323, 0.0006, 0.5713], ["N", 0.1733, 0.1705, 0.5718], ["N", 0.3312, 0.4996, 0.5726], ["N", 0.5044, 0.8345, 0.572], ["N", 0.5035, 0.3374, 0.5745], ["N", 0.6616, 0.6644, 0.5724], ["N", 0.8391, 0.0012, 0.5736], ["N", 0.668, 0.1681, 0.5713], ["N", 0.8336, 0.504, 0.5712], ["N", 0.0029, 0.8382, 0.5757], ["N", 0.994, 0.3289, 0.5745], ["Ga", 0.1666, 0.6682, 0.5312], ["Ga", 0.3323, 0.9997, 0.5313], ["Ga", 0.1673, 0.1654, 0.5312], ["Ga", 0.3346, 0.5005, 0.5313], ["Ga", 0.5018, 0.8337, 0.5313], ["Ga", 0.5007, 0.3343, 0.5328], ["Ga", 0.6657, 0.6663, 0.5321], ["Ga", 0.8345, 0.0001, 0.5328], ["Ga", 0.6677, 0.1674, 0.5313], ["Ga", 0.8327, 0.5009, 0.5313], ["Ga", 0.0006, 0.8344, 0.5333], ["Ga", 0.9974, 0.3319, 0.5319], ["N", 0.0, 0.5, 0.5184], ["N", 0.1667, 0.8333, 0.5184], ["N", 0.0, 0.0, 0.5184], ["N", 0.1667, 0.3333, 0.5184], ["N", 0.3333, 0.6667, 0.5184], ["N", 0.3333, 0.1667, 0.5184], ["N", 0.5, 0.5, 0.5184], ["N", 0.6667, 0.8333, 0.5184], ["N", 0.5, 0.0, 0.5184], ["N", 0.6667, 0.3333, 0.5184], ["N", 0.8333, 0.6667, 0.5184], ["N", 0.8333, 0.1667, 0.5184], ["Ga", 0.0, 0.5, 0.4775], ["Ga", 0.1667, 0.8333, 0.4775], ["Ga", 0.0, 0.0, 0.4775], ["Ga", 0.1667, 0.3333, 0.4775], ["Ga", 0.3333, 0.6667, 0.4775], ["Ga", 0.3333, 0.1667, 0.4775], ["Ga", 0.5, 0.5, 0.4775], ["Ga", 0.6667, 0.8333, 0.4775], ["Ga", 0.5, 0.0, 0.4775], ["Ga", 0.6667, 0.3333, 0.4775], ["Ga", 0.8333, 0.6667, 0.4775], ["Ga", 0.8333, 0.1667, 0.4775], ["N", 0.1667, 0.6667, 0.4641], ["N", 0.3333, 1.0, 0.4641], ["N", 0.1667, 0.1667, 0.4641], ["N", 0.3333, 0.5, 0.4641], ["N", 0.5, 0.8333, 0.4641], ["N", 0.5, 0.3333, 0.4641], ["N", 0.6667, 0.6667, 0.4641], ["N", 0.8333, 1.0, 0.4641], ["N", 0.6667, 0.1667, 0.4641], ["N", 0.8333, 0.5, 0.4641], ["N", 0.0, 0.8333, 0.4641], ["N", 1.0, 0.3333, 0.4641], ["Ga", 0.1667, 0.6667, 0.4233], ["Ga", 0.3333, 1.0, 0.4233], ["Ga", 0.1667, 0.1667, 0.4233], ["Ga", 0.3333, 0.5, 0.4233], ["Ga", 0.5, 0.8333, 0.4233], ["Ga", 0.5, 0.3333, 0.4233], ["Ga", 0.6667, 0.6667, 0.4233], ["Ga", 0.8333, 1.0, 0.4233], ["Ga", 0.6667, 0.1667, 0.4233], ["Ga", 0.8333, 0.5, 0.4233], ["Ga", 0.0, 0.8333, 0.4233], ["Ga", 1.0, 0.3333, 0.4233], ["N", 0.0, 0.5, 0.4099], ["N", 0.1667, 0.8333, 0.4099], ["N", 0.0, 0.0, 0.4099], ["N", 0.1667, 0.3333, 0.4099], ["N", 0.3333, 0.6667, 0.4099], ["N", 0.3333, 0.1667, 0.4099], ["N", 0.5, 0.5, 0.4099], ["N", 0.6667, 0.8333, 0.4099], ["N", 0.5, 0.0, 0.4099], ["N", 0.6667, 0.3333, 0.4099], ["N", 0.8333, 0.6667, 0.4099], ["N", 0.8333, 0.1667, 0.4099], ["Ga", 0.0, 0.5, 0.369], ["Ga", 0.1667, 0.8333, 0.369], ["Ga", 0.0, 0.0, 0.369], ["Ga", 0.1667, 0.3333, 0.369], ["Ga", 0.3333, 0.6667, 0.369], ["Ga", 0.3333, 0.1667, 0.369], ["Ga", 0.5, 0.5, 0.369], ["Ga", 0.6667, 0.8333, 0.369], ["Ga", 0.5, 0.0, 0.369], ["Ga", 0.6667, 0.3333, 0.369], ["Ga", 0.8333, 0.6667, 0.369], ["Ga", 0.8333, 0.1667, 0.369], ["N", 0.1667, 0.6667, 0.3557], ["N", 0.3333, 1.0, 0.3557], ["N", 0.1667, 0.1667, 0.3557], ["N", 0.3333, 0.5, 0.3557], ["N", 0.5, 0.8333, 0.3557], ["N", 0.5, 0.3333, 0.3557], ["N", 0.6667, 0.6667, 0.3557], ["N", 0.8333, 1.0, 0.3557], ["N", 0.6667, 0.1667, 0.3557], ["N", 0.8333, 0.5, 0.3557], ["N", 0.0, 0.8333, 0.3557], ["N", 1.0, 0.3333, 0.3557], ["H", 0.3333, 1.0, 0.3344], ["H", 0.1667, 0.1667, 0.3344], ["H", 0.3333, 0.5, 0.3344], ["H", 0.5, 0.8333, 0.3344], ["H", 0.6667, 0.6667, 0.3344], ["H", 0.6667, 0.1667, 0.3344], ["H", 0.8333, 0.5, 0.3344], ["H", 0.0, 0.8333, 0.3344], ["H", 1.0, 0.3333, 0.3344], ["Ga", 0.9985, 0.5006, 0.0019], ["Ga", 0.1643, 0.8339, 0.0015], ["Ga", 0.0012, 0.0015, 0.0005], ["Ga", 0.1703, 0.3342, 0.9983], ["Ga", 0.3282, 0.6664, 0.9984], ["Ga", 0.3312, 0.1618, 0.9991], ["Ga", 0.5005, 0.4988, 0.001], ["Ga", 0.6623, 0.832, 0.9991], ["Ga", 0.4996, 0.9959, 0.9991], ["Ga", 0.6661, 0.3244, 0.0013], ["Ga", 0.8339, 0.6717, 0.0013], ["Ga", 0.8321, 0.1688, 0.9986], ["N", 0.1638, 0.6664, 0.0142], ["N", 0.334, 0.9975, 0.0132], ["N", 0.1695, 0.1695, 0.0133], ["N", 0.3347, 0.5023, 0.0128], ["N", 0.4971, 0.8287, 0.013], ["N", 0.5008, 0.3312, 0.0128], ["N", 0.6648, 0.6676, 0.0132], ["N", 0.8302, 0.9977, 0.0122], ["N", 0.6641, 0.1577, 0.0149], ["N", 0.8299, 0.501, 0.0132], ["N", 0.9991, 0.8334, 0.015], ["N", 0.0025, 0.3346, 0.0127], ["Ga", 0.1669, 0.667, 0.0544], ["Ga", 0.3341, 1.0, 0.0539], ["Ga", 0.1676, 0.1676, 0.0538], ["Ga", 0.333, 0.5006, 0.0536], ["Ga", 0.4995, 0.8327, 0.0536], ["Ga", 0.4999, 0.3327, 0.0539], ["Ga", 0.6663, 0.6674, 0.0542], ["Ga", 0.8325, 0.9996, 0.0534], ["Ga", 0.6664, 0.1646, 0.0546], ["Ga", 0.8329, 0.5004, 0.0542], ["Ga", 0.0002, 0.8336, 0.0549], ["Ga", 0.0007, 0.333, 0.0537], ["N", 0.0, 0.5, 0.0676], ["N", 0.1667, 0.8333, 0.0676], ["N", 0.0, 0.0, 0.0676], ["N", 0.1667, 0.3333, 0.0676], ["N", 0.3333, 0.6667, 0.0676], ["N", 0.3333, 0.1667, 0.0676], ["N", 0.5, 0.5, 0.0676], ["N", 0.6667, 0.8333, 0.0676], ["N", 0.5, 0.0, 0.0676], ["N", 0.6667, 0.3333, 0.0676], ["N", 0.8333, 0.6667, 0.0676], ["N", 0.8333, 0.1667, 0.0676], ["Ga", 0.0, 0.5, 0.1085], ["Ga", 0.1667, 0.8333, 0.1085], ["Ga", 0.0, 0.0, 0.1085], ["Ga", 0.1667, 0.3333, 0.1085], ["Ga", 0.3333, 0.6667, 0.1085], ["Ga", 0.3333, 0.1667, 0.1085], ["Ga", 0.5, 0.5, 0.1085], ["Ga", 0.6667, 0.8333, 0.1085], ["Ga", 0.5, 0.0, 0.1085], ["Ga", 0.6667, 0.3333, 0.1085], ["Ga", 0.8333, 0.6667, 0.1085], ["Ga", 0.8333, 0.1667, 0.1085], ["N", 0.1667, 0.6667, 0.1219], ["N", 0.3333, 1.0, 0.1219], ["N", 0.1667, 0.1667, 0.1219], ["N", 0.3333, 0.5, 0.1219], ["N", 0.5, 0.8333, 0.1219], ["N", 0.5, 0.3333, 0.1219], ["N", 0.6667, 0.6667, 0.1219], ["N", 0.8333, 1.0, 0.1219], ["N", 0.6667, 0.1667, 0.1219], ["N", 0.8333, 0.5, 0.1219], ["N", 0.0, 0.8333, 0.1219], ["N", 1.0, 0.3333, 0.1219], ["Ga", 0.1667, 0.6667, 0.1627], ["Ga", 0.3333, 1.0, 0.1627], ["Ga", 0.1667, 0.1667, 0.1627], ["Ga", 0.3333, 0.5, 0.1627], ["Ga", 0.5, 0.8333, 0.1627], ["Ga", 0.5, 0.3333, 0.1627], ["Ga", 0.6667, 0.6667, 0.1627], ["Ga", 0.8333, 1.0, 0.1627], ["Ga", 0.6667, 0.1667, 0.1627], ["Ga", 0.8333, 0.5, 0.1627], ["Ga", 0.0, 0.8333, 0.1627], ["Ga", 1.0, 0.3333, 0.1627], ["N", 0.0, 0.5, 0.1761], ["N", 0.1667, 0.8333, 0.1761], ["N", 0.0, 0.0, 0.1761], ["N", 0.1667, 0.3333, 0.1761], ["N", 0.3333, 0.6667, 0.1761], ["N", 0.3333, 0.1667, 0.1761], ["N", 0.5, 0.5, 0.1761], ["N", 0.6667, 0.8333, 0.1761], ["N", 0.5, 0.0, 0.1761], ["N", 0.6667, 0.3333, 0.1761], ["N", 0.8333, 0.6667, 0.1761], ["N", 0.8333, 0.1667, 0.1761], ["Ga", 0.0, 0.5, 0.217], ["Ga", 0.1667, 0.8333, 0.217], ["Ga", 0.0, 0.0, 0.217], ["Ga", 0.1667, 0.3333, 0.217], ["Ga", 0.3333, 0.6667, 0.217], ["Ga", 0.3333, 0.1667, 0.217], ["Ga", 0.5, 0.5, 0.217], ["Ga", 0.6667, 0.8333, 0.217], ["Ga", 0.5, 0.0, 0.217], ["Ga", 0.6667, 0.3333, 0.217], ["Ga", 0.8333, 0.6667, 0.217], ["Ga", 0.8333, 0.1667, 0.217], ["N", 0.1667, 0.6667, 0.2303], ["N", 0.3333, 1.0, 0.2303], ["N", 0.1667, 0.1667, 0.2303], ["N", 0.3333, 0.5, 0.2303], ["N", 0.5, 0.8333, 0.2303], ["N", 0.5, 0.3333, 0.2303], ["N", 0.6667, 0.6667, 0.2303], ["N", 0.8333, 1.0, 0.2303], ["N", 0.6667, 0.1667, 0.2303], ["N", 0.8333, 0.5, 0.2303], ["N", 0.0, 0.8333, 0.2303], ["N", 1.0, 0.3333, 0.2303], ["H", 0.3333, 1.0, 0.2516], ["H", 0.1667, 0.1667, 0.2516], ["H", 0.3333, 0.5, 0.2516], ["H", 0.5, 0.8333, 0.2516], ["H", 0.6667, 0.6667, 0.2516], ["H", 0.6667, 0.1667, 0.2516], ["H", 0.8333, 0.5, 0.2516], ["H", 0.0, 0.8333, 0.2516], ["H", 1.0, 0.3333, 0.2516], ["O", 0.492, 0.9922, 0.6204], ["O", 0.0635, 0.0958, 0.6245], ["O", 0.0594, 0.0361, 0.8654], ["O", 0.3874, 0.1621, 0.9633], ["O", 0.0667, 0.3236, 0.8136], ["Ge", 0.0454, 0.0374, 0.9014], ["O", 0.6253, 0.2717, 0.8648], ["Ge", 0.9308, 0.4061, 0.7082], ["O", 0.8663, 0.9313, 0.7154], ["O", 0.5691, 0.7521, 0.7225], ["O", 0.1689, 0.6056, 0.9093], ["O", 0.7433, 0.4638, 0.9286], ["Ge", 0.4802, 0.1144, 0.8725], ["Ge", 0.3638, 0.4162, 0.9403], ["O", 0.5573, 0.397, 0.817], ["O", 0.3014, 0.6742, 0.9613], ["O", 0.3362, 0.693, 0.7693], ["Ge", 0.1641, 0.8343, 0.7312], ["O", 0.895, 0.3472, 0.7726], ["O", 0.3394, 0.1481, 0.6243], ["O", 0.6473, 0.6511, 0.672], ["O", 0.4569, 0.0953, 0.9088], ["Ge", 0.2051, 0.1289, 0.6457], ["O", 0.9048, 0.1737, 0.9637], ["O", 0.3181, 0.8851, 0.8077], ["O", 0.8923, 0.5458, 0.8775], ["O", 0.0491, 0.9995, 0.9649], ["O", 0.3702, 0.2995, 0.9167], ["O", 0.2167, 0.0134, 0.7351], ["O", 0.1795, 0.0149, 0.9173], ["Ge", 0.9719, 0.4118, 0.8057], ["Ge", 0.3492, 0.8388, 0.6403], ["Ge", 0.494, 0.975, 0.8198], ["O", 0.6699, 0.1622, 0.6692], ["Ga", 0.6577, 0.3088, 0.8276], ["O", 0.6687, 0.7009, 0.822], ["O", 0.7637, 0.3717, 0.7206], ["Ga", 0.0061, 0.4802, 0.8874], ["O", 0.9958, 0.7128, 0.9217], ["O", 0.5692, 0.4891, 0.7186], ["Ge", 0.831, 0.6041, 0.9045], ["O", 0.6908, 0.0209, 0.7446], ["Ge", 0.2236, 0.7366, 0.7878], ["O", 0.521, 0.9877, 0.9614], ["Ge", 0.0022, 0.8484, 0.9451], ["O", 0.0278, 0.1833, 0.9092], ["Ge", 0.6147, 0.3697, 0.7047], ["O", 0.4563, 0.2096, 0.7072], ["O", 0.2698, 0.3219, 0.8582], ["Ge", 0.7068, 0.8582, 0.8043], ["Ge", 0.6325, 0.0291, 0.6451], ["O", 0.3154, 0.6778, 0.6216], ["Ge", 0.351, 0.14, 0.9283], ["O", 0.004, 0.5351, 0.6213], ["Ge", 0.2757, 0.1394, 0.7091], ["O", 0.9011, 0.3331, 0.9171], ["O", 0.1725, 0.4199, 0.6428], ["Ge", 0.7508, 0.7423, 0.6434], ["O", 0.2045, 0.2457, 0.7172], ["O", 0.7265, 0.2815, 0.9685], ["O", 0.1224, 0.582, 0.8066], ["O", 0.3077, 0.825, 0.7179], ["Ga", 0.2615, 0.6613, 0.702], ["O", 0.7201, 0.0332, 0.9176], ["O", 0.2965, 0.2887, 0.6654], ["O", 0.9937, 0.5149, 0.9621], ["Ge", 0.8354, 0.397, 0.9445], ["Ge", 0.3453, 0.6491, 0.9003], ["O", 0.8325, 0.7167, 0.9631], ["Ga", 0.6672, 0.669, 0.942], ["O", 0.7011, 0.6492, 0.9055], ["O", 0.9102, 0.8624, 0.6576], ["O", 0.349, 0.5075, 0.816], ["O", 0.949, 0.2629, 0.7223], ["O", 0.2088, 0.8503, 0.626], ["Ge", 0.5741, 0.91, 0.9373], ["O", 0.733, 0.3203, 0.6199], ["O", 0.664, 0.4103, 0.6699], ["Ge", 0.0987, 0.268, 0.7404], ["O", 0.8459, 0.4173, 0.825], ["Ge", 0.2271, 0.4469, 0.8476], ["O", 0.2154, 0.6907, 0.6662], ["O", 0.218, 0.3463, 0.9609], ["O", 0.0183, 0.7651, 0.7093], ["O", 0.7487, 0.826, 0.7704], ["Ge", 0.8853, 0.1636, 0.9283], ["Ga", 0.8276, 0.1803, 0.7573], ["Ge", 0.5498, 0.6182, 0.7014], ["O", 0.4975, 0.5507, 0.7745], ["O", 0.0948, 0.5377, 0.7174], ["O", 0.5226, 0.5085, 0.9612], ["O", 0.8411, 0.016, 0.8159], ["Ga", 0.1508, 0.6719, 0.9452], ["O", 0.5922, 0.1442, 0.807], ["Ga", 0.9651, 0.878, 0.6931], ["O", 0.1164, 0.7606, 0.7644], ["Ge", 0.2142, 0.15, 0.8469], ["O", 0.0658, 0.4118, 0.8609], ["O", 0.9244, 0.4113, 0.6711], ["Ge", 0.7542, 0.3335, 0.6551], ["Ge", 0.1431, 0.5604, 0.6402], ["O", 0.4927, 0.8813, 0.6636], ["O", 0.6345, 0.8085, 0.9576], ["O", 0.1392, 0.8172, 0.9628], ["Ge", 0.5427, 0.5375, 0.8097], ["O", 0.9115, 0.8947, 0.9181], ["O", 0.1668, 0.1276, 0.812], ["Ge", 0.3364, 0.5428, 0.7792], ["O", 0.6671, 0.8176, 0.625], ["O", 0.4569, 0.5038, 0.6261], ["Ga", 0.015, 0.1404, 0.8043], ["O", 0.7845, 0.098, 0.6254], ["O", 0.9846, 0.1429, 0.7646], ["Ge", 0.7278, 0.8863, 0.7382], ["O", 0.4893, 0.9744, 0.8566], ["O", 0.3752, 0.5607, 0.686], ["O", 0.1705, 0.0359, 0.6791], ["O", 0.552, 0.8626, 0.8074], ["O", 0.3419, 0.6094, 0.865], ["O", 0.3341, 0.0998, 0.8545], ["O", 0.2102, 0.4191, 0.7576], ["Ge", 0.3412, 0.4539, 0.6534], ["O", 0.4102, 0.5588, 0.9186], ["O", 0.4584, 0.822, 0.9097], ["O", 0.7783, 0.6291, 0.6227]]}, "definitions": "The barrier for holes is the channel's valence edge less the insulator's, and that for electrons is the insulator's conduction edge less the channel's. By our own rule, the glass's valence edge passes over one filled level for every 20 anions, which in oxides usually puts it 0.2 to 0.7 eV under the highest, and with nitrogen can put it further. Its conduction edge passes over up to as many empty levels that are spread over fewer than ten atoms.", "run_times": ["r²SCAN and HSE06 on the channel's crystal (4 atoms): 11 s on 16 vCPUs (Intel Xeon).", "melt, quench and vibrations of the glass with PET-MAD, 6 runs (116 atoms): 2,028 to 2,430 s each on 4 vCPUs (AMD EPYC).", "r²SCAN relaxation of the glass in the DFT code, 6 runs (116 atoms): 195 to 806 s each on 16 vCPUs (Intel Xeon).", "levels of the glass in the DFT code, once with HSE06 and twice with dielectric-dependent PBE0, 6 runs (116 atoms): 543 to 929 s each on 16 vCPUs (AMD EPYC, Intel Xeon).", "melt and quench of the insulator on the channel with PET-MAD, 10 runs (293 atoms): 1,124 to 2,746 s each on 16 vCPUs (AMD EPYC).", "r²SCAN relaxation of the stack in the DFT code, 10 runs (383 atoms): 387 to 707 s each on 16 vCPUs (Intel Xeon)."]}